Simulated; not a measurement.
{"formula": "Mg3Pt2Hg", "space_group": "P4/mmm", "property": "Bader charges", "method": {"name": "r²SCAN, with Bader's analysis of the density", "program": "our DFT code", "known_error": "In our tests on over 100 crystals, our DFT code's and VASP's mean charges of an element differed by 0.01 e in the median, and by about 0.3 e at most, in perchlorates, where our DFT code's match a calculation with all the electrons."}, "notes": ["A Bader charge is not an oxidation state: in a salt it's usually smaller, and in an alloy it also counts how the atoms share the space.", "Our own script averages the atoms' charges, and gives any maximum of the density on a bond between two like atoms of a non-metal or metalloid to those atoms.", "Electrons between the atoms, as in an electride, count as an atom's unless the density has a maximum there.", "The values leave out spin–orbit coupling."], "values": {"mean_charges_e": {"Mg": 1.61, "Pt": -1.87, "Hg": -1.08}, "mean_basin_volumes_Å3": {"Mg": 5.6, "Pt": 28.0, "Hg": 29.9}}, "structure": {"cell": {"a": 3.057, "c": 10.99}, "sites": [["Mg", "1a", 0, 0, 0], ["Mg", "2g", 0, 0, 0.3024], ["Pt", "2h", 0.5, 0.5, 0.1546], ["Hg", "1d", 0.5, 0.5, 0.5]], "relaxed_in": "r²SCAN", "starting_structure": "a calculated one, made by putting other elements into a structure from the Materials Project or the Crystallography Open Database and relaxing it with the learned potential PET-OMat"}, "ground_state": {"method": "r²SCAN", "program": "our DFT code", "energy_above_hull_meV_per_atom": 4, "magnetic_order": "none"}, "run_times": {"this_property": ["Our DFT code, r²SCAN single point with Bader charges (6 atoms, 864 k-points): 20 s on 4 vCPUs (Intel Xeon)."]}}